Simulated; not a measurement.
{"formula": "Ca3Al2Si3O12", "space_group": "Ia-3d", "property": "point defect", "of": {"defect": "La on Ca's site"}, "method": {"name": "r²SCAN supercell at one k-point, searched from several starting structures in PBEsol, corrected for its size, and set against HSE06's band edges", "program": "VASP 6.6.1, with our DFT code for the band edges and the permittivity, and pydefect 0.10.1 for the correction"}, "notes": ["Charges from +1 to −1 were calculated, in a supercell of 80 atoms whose images lie 10.3 Å apart. There, at one mean-value k-point, away from Γ, VASP relaxed ten defect structures with PBEsol, and then, with r²SCAN, the best at each charge that the defect held. A relaxation stops, often at its first step in the second functional, once it is predicted to gain under 4 meV more in the first or 8 meV in the second, and that gain is counted. One that runs out of steps may have up to 50 meV left. The size correction (after Kumagai and Oba) uses a static permittivity of 8.6.", "Where La has a partly filled d or f shell, its levels are less sure, since r²SCAN misplaces such a shell.", "The remaining notes are on the crystal's structure and ground state.", "The gap in r²SCAN is typically 20 to 30% too narrow, by our tests."], "caution": "Some of these results are doubtful; see the notes after them.", "values": {"host_band_gap_eV": 7.07, "stable_charges": [1, 0], "further_charges_may_be_stable": true, "transition_levels": [{"charges": "+1/0", "above_valence_band_eV": null, "below_conduction_band_eV": null}], "formation_energy_with_fermi_level_at_valence_band_top_eV": {"+1": -3.5, "0": null}, "formation_energy_with_fermi_level_in_mid_gap_eV": 0.03, "growth_for_these_energies": {"favours_the_defect": "most", "chemical_potentials_from_elements_at_0_K_eV": {"La": -3.09, "Ca": -2.76}, "in_equilibrium_with": ["elemental Si", "solid Al₂O₃ from the Materials Project", "solid La₂Si₂O₇ from the Materials Project", "solid CaLa₄Si₃O₁₃ from the Materials Project"]}, "unpaired_electrons": {"+1": 0, "0": 1}}, "structure": {"cell": {"a": 11.846}, "sites": [["Ca", "24c", 0.125, 0, 0.25], ["Al", "16a", 0, 0, 0], ["Si", "24d", 0.375, 0, 0.25], ["O", "96h", 0.0383, 0.0451, 0.6512]], "relaxed_in": "r²SCAN", "starting_structure": "a measured one from the Crystallography Open Database"}, "ground_state": {"method": "r²SCAN", "program": "our DFT code", "energy_above_hull_meV_per_atom": 0, "magnetic_order": "none"}, "notes_on_the_results": {"notes": ["Aligned by the mean electrostatic potential, HSE06's valence-band top lies 0.86 eV below r²SCAN's, and its conduction-band bottom 0.33 eV above r²SCAN's, whose gap is 5.87 eV with the supercell's settings. Unless it is said below, a deep level stays put while those edges move, so its depth changes by that edge's shift.", "At a charge of +1, it has 8 O at 2.39 to 2.50 Å, where Ca had 8 O at 2.32 to 2.49 Å. At a charge of 0, with one unpaired electron and 58% of the atoms' spin on one La, it has 8 O at 2.42 to 2.55 Å, where Ca had 8 O at 2.32 to 2.49 Å. At a charge of −1, it has 8 O at 2.45 to 2.57 Å, where Ca had 8 O at 2.32 to 2.49 Å.", "The following capture's numbers are only for information, and aren't settled, since the energy of one of its two charges isn't. At a charge of 0 the defect can capture a hole from the valence-band top, which frees 5.98 eV. The atoms then move, by 1.4 amu^½ Å in mass-weighted distance, and give 0.89 eV to phonons, so the emission peaks at 5.09 eV. Of that relaxation, 0.44 eV is the correction for the cell's size, mostly for the ions' polarisation beyond it. The motion and its forces are only those within the cell. By the forces that set off that motion, the phonons' mean energy is 74 meV, and so the Huang–Rhys factor is 12. That makes the band 0.60 eV wide at half its height in the cold, and 0.64 eV at 300 K. The two states' parabolas cross 7.3 eV up, which is the classical barrier to capture without light. Any error in HSE06's gap passes into these energies.", "At a charge of 0 the electron settles on La, whose empty 4f levels r²SCAN puts too low, so that charge's energy and levels aren't settled. Whether a charge more negative than 0 is stable isn't known, since that turns on an energy that this method can't give.", "These numbers aren't settled, and are only for information. With the Fermi level at the valence-band top, the formation energy came out at 2.48 eV at a charge of 0 and 9.52 eV at −1. Counted from the valence-band top, the runs put the level (+1/0) at 5.98 eV and the level (0/−1) at 7.04 eV.", "O₂ is taken as no richer than at 1000 K and 1 bar, and all else is at 0 K. With the Fermi level less than 3.50 eV above the valence-band top its energy is below zero, so it would form until it had pushed the Fermi level back.", "Only the nearest neighbours are listed, so longer bonds may be left out. HSE06 often makes so wide a gap too narrow, by a few tenths of an eV or, in the widest, by over 2 eV, so levels may lie further from one edge or both than is given, and one just inside the true gap may be missed. The edges' error also passes into the formation energies of charged states, and of those with a shallow or localised carrier."], "on_the_method": {"known_error": "Twenty donors' levels were 0.15 eV from measured ones on average, but the seven deeper than 0.1 eV were 0.4 off and the worst 1.4; formation energies were 0.5 eV off for Schottky and Frenkel pairs, nearly all in halides, and a like calculation of neutral oxygen vacancies was 0.8 eV off."}}, "run_times": {"this_property": ["Our DFT code, r²SCAN single point (80 atoms, 3×3×3 k-mesh): 8 s on 16 vCPUs (AMD EPYC).", "Our DFT code, HSE06 single point (80 atoms, 2×2×2 k-mesh): 2.9 min on 16 vCPUs (AMD EPYC).", "Our DFT code, r²SCAN single point with band energies (80 atoms, 3×3×3 k-mesh, bands at 4 k-points): 12 s on 16 vCPUs (AMD EPYC).", "Our DFT code, r²SCAN DFPT Γ-point phonons, permittivity and Born charges with their ground state (80 atoms, 3×3×3 k-mesh, further k-points of its own for the field's response): 9.0 min on 16 vCPUs (Intel Xeon).", "pydefect, finite-size charge corrections, 12 runs: 1 to 3 s each on 4 vCPUs (AMD EPYC), summing to 25 s.", "Its runs, timed or not, include those on the perfect crystal, and any on an element, but not those behind its hull of competing phases."]}}